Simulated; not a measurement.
{"formula": "La2MgIr4Ga3", "space_group": "P-4m2", "property": "Mössbauer parameters", "of": {"nucleus": "193Ir"}, "method": {"name": "r²SCAN", "program": "dft", "known_error": "These runs use's own PAW data, which differ from the ground state's."}, "notes": ["Spin–orbit coupling is left out, which can move the gradients at and beside Ir. In our tests it moved some heavy elements' by next to nothing, and Bi's in Bi₂Se₃ by over half."], "values": {"sites": {"Ir1": {"isomer_shift_mm_per_s": -0.04, "quadrupole_splitting_mm_per_s": 4.7, "Vzz_1e21_V_per_m2": 30.5, "asymmetry": 0, "Vzz_axis": "along c"}, "Ir2": {"isomer_shift_mm_per_s": -0.01, "quadrupole_splitting_mm_per_s": 4.68, "Vzz_1e21_V_per_m2": 30.4, "asymmetry": 0, "Vzz_axis": "along c"}, "Ir3": {"isomer_shift_mm_per_s": 1.38, "quadrupole_splitting_mm_per_s": -3.37, "Vzz_1e21_V_per_m2": -20.8, "asymmetry": 0.55, "Vzz_axis": "along c (towards a neighbouring Ga)"}}, "mean_isomer_shift_mm_per_s": 0.68}, "structure": {"cell": {"a": 4.265, "c": 10.544}, "sites": [["La", "2g", 0, 0.5, 0.2627], ["Mg", "1a", 0, 0, 0], ["Ir", "1c", 0.5, 0.5, 0.5], ["Ir", "1d", 0, 0, 0.5], ["Ir", "2g", 0, 0.5, 0.8587], ["Ga", "1b", 0.5, 0.5, 0], ["Ga", "2g", 0, 0.5, 0.6207]], "relaxed_in": "r²SCAN", "starting_structure": "a calculated one from the Alexandria database"}, "ground_state": {"method": "r²SCAN", "program": "dft", "energy_above_hull_meV_per_atom": 0, "magnetic_order": "none"}, "notes_on_the_results": {"notes": ["The parameters are for atoms at rest. Velocities are for the γ ray of 73 keV. The splitting has the sign of eQVzz, for the ground level's tabulated quadrupole moment Q of +751 mb (Stone, IAEA, INDC(NDS)-0833, 2021). A site's number counts its element's sites in the structure's order.", "By Löwdin's projections in the DFT code, Ir1's d orbitals hold 8.09 electrons, and dxy + dx²−y² − (dxz + dyz)/2 − dz² is −0.15, with z along the axis of Vzz; Ir2's d orbitals hold 8.09 electrons, and dxy + dx²−y² − (dxz + dyz)/2 − dz² is −0.16, with z along the axis of Vzz; Ir3's d orbitals hold 8.35 electrons, and dxy + dx²−y² − (dxz + dyz)/2 − dz² is +0.07, with z along the axis of Vzz. These counts move charge from anions to cations, so they compare only between sites with like neighbours, and to about 0.03 electron. A positive imbalance makes Vzz more positive, but uneven p orbitals, which aren't counted, often outweigh it.", "The isomer shift is against Ir metal, from the density at the nucleus by a straight line that is fitted to the measured shifts of 7 sites. So few sites make the known error itself unsure, and five of them are complex ions, which we calculated in salts of our own choice."]}, "run_times": {"this_property": ["r²SCAN single point with electric field gradients (10 atoms, 2,000 k-points): 5.5 min on 4 vCPUs (Intel Xeon).", "r²SCAN single point with electric field gradients on a coarser k-mesh as a check (10 atoms, 968 k-points): 52 s on 4 vCPUs (Intel Xeon).", "r²SCAN single point (10 atoms, 432 k-points): 44 s on 4 vCPUs (AMD EPYC).", "Together these used 28 vCPU-minutes."]}}